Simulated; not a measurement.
{"formula": "Mg2Ag2In", "space_group": "C2/c", "property": "optical response and colour of a metal", "method": {"name": "r²SCAN", "program": "dft", "known_error": "In our tests on 21 metals, its reflectance near 633 nm missed the measured one by 4 percentage points in the median, but by 19 to 28 in copper, TiN and AuAl₂, and in an earlier test by 38 in VN."}, "notes": ["The spectrum is that of independent particles, without local fields or spin–orbit coupling. The free electrons' damping isn't calculated, but taken as 0.1 eV. The transitions between bands are smeared by 0.1 eV, and their lifetimes, which would smooth peaks and dips, are left out.", "A reflectance is a flat surface's at normal incidence, and the colour is that of its mirror reflection in daylight. They and ε are means over polarisations. The film is free-standing and has that mean ε, and the sunlight is AM1.5G. The sphere is far smaller than the wavelength, and a value for a range is a mean over photon energy.", "r²SCAN puts the filled d bands of Ag too high, so any transitions from them begin too low, in a true metal by some tenths of an eV.", "The lowest plasmon is taken as the first energy at which ε₁ rises through zero with an ε₂ under 2, or under 5 if that zero is sharp. The strongest peak of energy loss can lie far higher. Over 8 eV ε₁ often grazes zero, so the plasmon can be many eV wide, and another zero could have counted. Its energy hasn't been tested against measurement."], "structure": {"cell": {"a": 10.119, "b": 5.232, "c": 7.762, "beta": 110.4}, "sites": [["Mg", "8f", 0.1865, 0.1616, 0.1488], ["Ag", "8f", 0.1082, 0.3314, 0.4581], ["In", "4e", 0, 0.7938, 0.25]], "relaxed_in": "r²SCAN", "starting_structure": "a calculated one from the Alexandria database"}, "values": {"unscreened_plasma_energy_of_free_electrons_eV": 6.39, "least_unscreened_plasma_energy_over_polarisations_eV": 5.9, "polarisation_of_plasmon_and_onset": "in the direction in which the crystal conducts best", "lowest_plasmon_eV": 10.85, "interband_onset_eV": null, "reflectance_percent": {"450 nm": 77, "550 nm": 69, "633 nm": 69, "650 nm": 69}, "permittivity_at_633_nm": {"ε1": -13, "ε2": 29}, "interband_ε2": {"0.5 eV": 46, "0.75 eV": 31, "1 eV": 29, "1.25 eV": 30, "1.5 eV": 30, "2 eV": 28, "3 eV": 9.3, "5 eV": 2.0}, "plasmonic_quality_−ε1/ε2_at_633_nm": 0.45, "colour_CIELAB": {"L*": 87, "a*": 1, "b*": -5, "C*": 5}, "sunlight_absorbed_by_an_opaque_piece_percent": 27, "daylight_through_a_10_nm_film_percent": 14, "width_of_hyperbolic_range_eV": 0.0, "absorption_of_a_small_sphere_in_water_um2_per_um3": {"400 to 700 nm": 9.0, "700 to 1350 nm": 4.0}, "mean_interband_ε2_from_800_to_2500_nm": 32}, "ground_state": {"method": "r²SCAN", "program": "dft", "energy_above_hull_meV_per_atom": 18, "magnetic_order": "none"}, "notes_on_the_results": {"notes": ["The free electrons' plasma energy is 6.39 eV (6.8 along b, 6.5 at 5° from c and 5.9 nearly perpendicular to the bc plane). The plasmon is given for light polarised in the direction in which the crystal conducts best. With the transitions between bands, the lowest plasmon lies at 10.85 eV, where that polarisation's ε₁ rises through zero and ε₂, with the free electrons' part, is 0.89.", "For light polarised in the direction in which the crystal conducts best, the ε₂ of the transitions between bands is already over 1 at 0.3 eV, the lowest energy that is looked at, so no onset is given. A clear window, in which it stays under 1 just above the plasmon, is looked for only where the plasmon lies under 5 eV.", "At 633 nm, by axis, ε is −19 + 23i along b, −14 + 36i at 9° from a and −6.3 + 28i nearly perpendicular to the ab plane. Depending on the polarisation, the reflectance runs from 63 to 74%, a contrast of 11 points.", "The absorption of a small sphere of it in water has no strong, clear peak between 0.5 and 5 eV, but rises to 262 μm² per μm³ by 5 eV. The sphere's plasmon needs ε₁ near −3.5 and a small ε₂.", "From 1.20 eV to 1.69 eV, ε₁ is negative for one polarisation and positive for another. But to count as hyperbolic it has to be larger in size than ε₂ in both, and no such range is 0.05 eV wide. Within that stretch it comes nearest at 1.48 eV, where ε is −21 + 30i along b and 6.0 + 35i at 8° from a."]}, "run_times": {"this_property": ["r²SCAN single point with independent-particle optics (10 atoms, 405 k-points, 128 bands, k·p interpolation between the k-points): 54 s on 16 vCPUs (AMD EPYC)."]}}